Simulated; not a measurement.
{"formula": "BaMnSbF", "space_group": "P4/nmm", "property": "lattice thermal conductivity", "of": {"temperature_K": 600}, "method": {"name": "the phonons' Boltzmann equation with three-phonon, four-phonon and isotope scattering but none by spins, and wave-like tunnelling between branches, on forces from r²SCAN+rVV10", "program": "The DFT code, phono3py 4.13 and FourPhonon 1.3, with our own scripts for the force constants", "known_error": "In our tests near 300 K, some in PBEsol, crystals that were too anharmonic for this method or had imaginary modes came out at 0.3 to 4 times the measured value."}, "notes": ["The crystal is taken as perfectly ordered, and any mixing of its elements on one kind of site, as in a solid solution, would usually lower the conductivity, and greatly if their masses differ widely.", "The forces are those of the antiferromagnetic state that was calculated, at 0 K. Heat that the spins carry is left out, and so is their scattering of phonons. That scattering would lower the lattice's part, above all where the spins are disordered. In our test at 300 K, MnF₂, MnO and MnTe, and NiO and Fe₂O₃ with a U, came out at 0.7 to 1.4 times their measured conductivities, but Cr₂O₃ at 3.4 times.", "Wavevectors q are in the reciprocal axes of the conventional cell.", "The values leave out spin–orbit coupling.", "The remaining notes are on the crystal's structure and ground state.", "Without a U, the gap in r²SCAN+rVV10 of a compound with moments on an open d shell can be several times too narrow.", "With spin–orbit coupling a gap in r²SCAN+rVV10 is usually too narrow, so it needn't be nearer the real one than the gap without.", "r²SCAN+rVV10 can choose the wrong magnetic order, or give one to a crystal that really has none."], "caution": "Some of these results are doubtful; see the notes after them.", "values": {"conductivity_W_per_m_K": null}, "structure": {"origin_choice": 2, "cell": {"a": 4.459, "c": 9.727}, "sites": [["Ba", "2c", 0.25, 0.25, 0.3535], ["Mn", "2a", 0.75, 0.25, 0], ["Sb", "2c", 0.25, 0.25, 0.8338], ["F", "2b", 0.75, 0.25, 0.5]], "relaxed_in": "r²SCAN+rVV10", "starting_structure": "a calculated one from the Materials Project"}, "ground_state": {"method": "r²SCAN+rVV10", "program": "dft", "energy_above_hull_meV_per_atom": 0, "magnetic_order": "antiferromagnetic"}, "notes_on_the_results": {"notes": ["The conductivity isn't settled, since in displacements as large as thermal motion's at 600 K the cubic forces are 30.8% of the harmonic ones, and we trust force constants of the lattice at rest only up to 30%. Its phonons' widths are on average 3.0% of their frequencies. The fitted force constants give no imaginary phonon.", "The solution itself came to 2.76 W/(m K), as a mean over directions. That and the figures below may be far off, and count as no values. In our tests, crystals that were too anharmonic mostly came out at 0.4 to 0.9 times their measured conductivities, but CuI at 4 times. The force constants were fitted to the forces in 90 randomly displaced supercells, with Born charges found by perturbation theory with PBEsol+U, on the crystal as relaxed in that, with a U of 3.9 eV on Mn.", "By direction, the solution came to 2.99 W/(m K) in the plane of a and b, and 2.32 along c.", "The heat capacity is 1.69 MJ/(m³ K). In displacements as large as classical thermal motion's, the cubic forces are 31% of the harmonic ones. The strongest bonds set that figure, which says little of a loosely held atom. Over all the modes, most of which carry little heat, the phonons' widths are on average 3.0% of their frequencies, and would be 2.0% without four-phonon scattering. Four-phonon collisions make 13% of the scattering of those that carry the heat.", "Half of the heat is carried by phonons below 48 cm⁻¹, and nine tenths below 90, in a spectrum that reaches 322. Half is carried by free paths of over 15 nm, in modes that hold 2.3% of the heat capacity. Half is carried by phonons that are faster than 2.0 km/s, and half by those that live longer than 6.5 ps. These medians follow whichever modes still carry the heat, so more scattering can raise them.", "By frequency, in steps of 20 cm⁻¹ from zero, the shares of the heat are 11, 29, 25, 21, 7, 3 and 1%, with 4% above 140. By branch, counted from the lowest at each wavevector, the first 6 carry 24, 20, 25, 8, 6 and 3%, and the other 18 together 13%.", "These are the 8 modes with the largest shares of the heat on this mesh of 1,183 wavevectors, each with its number of equivalent wavevectors, its frequency, speed and lifetime, and their joint share: branch 3 at q = (1/13, 0, 0), ×4, 23 cm⁻¹, 4.0 km/s, 54 ps, 4.7%; branch 1 at q = (1/13, 0, 1/7), ×8, 14 cm⁻¹, 1.9 km/s, 91 ps, 2.9%; branch 2 at q = (1/13, 1/13, 0), ×4, 21 cm⁻¹, 2.4 km/s, 98 ps, 2.6%; branch 3 at q = (0, 0, 1/7), ×2, 15 cm⁻¹, 3.1 km/s, 110 ps, 2.3%; branch 3 at q = (1/13, 0, 1/7), ×8, 31 cm⁻¹, 4.0 km/s, 15 ps, 2.0%; branch 1 at q = (1/13, 0, 0), ×4, 12 cm⁻¹, 2.1 km/s, 56 ps, 1.3%; branch 1 at q = (1/13, 0, 2/7), ×8, 20 cm⁻¹, 2.0 km/s, 46 ps, 1.3%; branch 3 at q = (1/13, 1/13, 0), ×4, 31 cm⁻¹, 3.7 km/s, 21 ps, 1.3%. The modes nearest Γ also stand for the longer waves that the mesh misses, so their shares, and those of the lowest frequencies, depend on the mesh.", "It would be 17% higher without four-phonon scattering, the same with one isotope of each element, and 3% lower by relaxation times, which treat every collision as resisting the flow. Tunnelling between modes gives 4% of it, or 0.11 W/(m K), which is left out of the shares of the heat above. Our own correction for the longest sound waves, which phono3py's mesh samples poorly, gives 9% of the conductivity. In grains of 100 nm, whose walls scatter every phonon, it is 2.12 W/(m K), or 77% as much. Of the heat in those grains, tunnelling aside, half is carried below 56 cm⁻¹ and nine tenths below 100, and the lowest three branches carry 62%. With the bulk crystal's tunnelling, the conductivity within such a grain is 2.29 W/(m K) along a, 2.29 along b and 1.77 along c. Tunnelling isn't calculated again for the mean values without four-phonon scattering, with one isotope of each element and in grains, but is held at 0.11 W/(m K).", "By the fitted force constants, the lowest optical mode at Γ is 71 cm⁻¹, moving the atoms mostly perpendicular to c, with 47% of its kinetic energy on Ba, 28% on Sb and 19% on Mn; and the lowest mode of the waves that double the cell, at Z, is 41 cm⁻¹, moving the atoms mostly perpendicular to c, with 60% of its kinetic energy on Sb and 30% on Mn.", "A separate calculation of its harmonic spectrum, by frozen waves, found no imaginary mode at its own wavevectors."]}, "run_times": {"this_property": ["Drawing of randomly displaced supercells: 1 s on 4 vCPUs (AMD EPYC).", "r²SCAN+rVV10 single point, 94 runs (spin-polarised): from 11 s (32 atoms, 2×2×2 k-mesh) to 49 s (40 atoms, 3×3×3 k-mesh) on 16 vCPUs (AMD EPYC), summing to 30 min.", "PBEsol+U single point, 2 runs (8 atoms, spin-polarised): 10 s (75 k-points) and 23 s (196 k-points) on 4 vCPUs (AMD EPYC).", "PBEsol+U relaxation (8 atoms, 75 k-points, spin-polarised, 5 steps): 23 s on 4 vCPUs (AMD EPYC).", "PBEsol+U single point with band energies, 2 runs (8 atoms, 196 k-points, spin-polarised): 20 s (bands at 3 k-points) and 38 s (bands at 58 k-points) on 4 vCPUs (AMD EPYC).", "PBEsol+U DFPT permittivity and Born charges with their ground state (8 atoms, 128 k-points, 128-point k-mesh for the field's response in a reduced basis, 576-point k-mesh for the sum of the electric susceptibility, spin-polarised): 2.4 min on 16 vCPUs (AMD EPYC).", "phono3py and FourPhonon, phonon Boltzmann transport with three-phonon scattering and randomly sampled four-phonon processes, after a fit of force constants to given forces (8 atoms, 1,183 three-phonon q-points): 3.9 min on 16 vCPUs (AMD EPYC).", "Together these used 9.7 vCPU-hours."]}}